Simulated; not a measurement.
{"formula": "RbOH·H2O", "space_group": "Cmc2_1", "property": "refractive index and optical absorption", "method": {"name": "r²SCAN by independent particles, moved to HSE06's gap, without excitons, local fields, phonons or spin–orbit coupling", "program": "dft", "known_error": "In our tests on 54 crystals with direct gaps over 1.2 eV, it missed the refractive index measured below the gap by 3% on average, while Abbe numbers were about a quarter too high, and absorption near the edge was often only half the measured."}, "notes": ["The onsets share the error of HSE06's gap. In our tests on 19 crystals other than halides to which it gave over 6 eV, HSE06 missed the measured gap, mostly an edge of absorption, by 0.65 eV on average, and was usually too narrow.", "The remaining notes are on the crystal's structure and ground state.", "The gap in r²SCAN is typically 20 to 30% too narrow, by our tests."], "structure": {"cell": {"a": 4.225, "b": 10.909, "c": 5.973}, "sites": [["Rb", "4a", 0, 0.1526, 0], ["O", "4a", 0, 0.1592, 0.4905], ["O", "4a", 0, 0.4666, 0.1015], ["H", "4a", 0, 0.4892, 0.2582], ["H", "8b", 0.1914, 0.1088, 0.5355]], "relaxed_in": "r²SCAN", "starting_structure": "a calculated one from the Materials Project"}, "values": {"refractive_index_at_long_wavelengths": 1.51, "electronic_permittivity": 2.29, "refractive_index_at_589_nm": 1.52, "refractive_index_at_589_nm_by_polarisation": {"along a": 1.55, "along b": 1.52, "along c": 1.51}, "birefringence_at_long_wavelengths": 0.035, "birefringence_at_589_nm": 0.037, "abbe_number": 71, "onset_of_direct_absorption_at_1_per_μm_eV": 6.45, "onset_above_band_gap_eV": 0.31, "onset_of_direct_absorption_at_10_per_μm_eV": 7.57, "direct_absorption_at_589_nm_per_μm": 0, "efficiency_of_an_ideal_solar_cell_0.5_μm_thick_by_direct_absorption_percent": 0.0}, "ground_state": {"method": "r²SCAN", "program": "dft", "energy_above_hull_meV_per_atom": 0, "magnetic_order": "none"}, "notes_on_the_results": {"notes": ["Every transition is moved up by 1.10 eV, which makes the least direct gap 6.20 eV, as in HSE06. The band gap in HSE06 is 6.14 eV, and without phonons nothing is absorbed between the two.", "The transition across r²SCAN's least direct gap, at Γ, is weak: its Kane energy 2|p|²/m is 0.01 eV, as a mean over polarisations (0.00 along a, 0.00 along b and 0.03 along c). That is summed over the 2 transitions within about 0.03 eV of the lowest. The first transition at that point whose mean Kane energy is 1 eV or more lies 0.20 eV higher.", "Some polarisation reaches 1 per μm at 6.40 eV, and at 7.25 eV all of them do, a spread of 0.85 eV. By axis, it is first reached at 6.40 eV along a, 6.62 eV along b and 7.25 eV along c.", "Up to 13 eV, the mean ε₂, smoothed, has peaks of 1.6 at 9.0 eV, 1.6 at 9.6 eV and 1.4 at 11.6 eV."]}, "run_times": {"this_property": ["HSE06 single point with band energies (12 atoms, 48 k-points, bands at 1 k-point): 15 s on 16 vCPUs (AMD EPYC).", "r²SCAN single point with independent-particle optics, 2 runs (12 atoms, 120 k-points): 14 s (1 k-point for the optics, 22 empty bands) and 2.5 min (33 empty bands) on 4 vCPUs (AMD EPYC).", "Together these used 15 vCPU-minutes."]}}